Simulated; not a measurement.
{"formula": "HgZnS2", "space_group": "Pmc2_1", "property": "band gap", "method": {"name": "HSE06, without phonons or spin–orbit coupling, but for the values that name the coupling", "program": "dft", "known_error": "In our tests on 150 semiconductors to which it gave 1 to 4 eV, HSE06 missed the measured gap by 0.3 eV on average, and was up to about 1 eV too narrow in ionic ones."}, "notes": ["The change that spin–orbit coupling makes to the gap is from HSE06 made self-consistent with it."], "values": {"band_gap_eV": 1.6, "gap_type": "direct", "valence_top_at": "Γ", "conduction_bottom_at": "Γ", "least_direct_gap_eV": 1.6, "band_gap_with_spin_orbit_eV": 1.6, "least_direct_gap_with_spin_orbit_eV": 1.6}, "structure": {"cell": {"a": 3.951, "b": 6.954, "c": 6.565}, "sites": [["Hg", "2a", 0, 0.1729, 0], ["Zn", "2b", 0.5, 0.3378, 0.4914], ["S", "2a", 0, 0.1808, 0.3885], ["S", "2b", 0.5, 0.3565, 0.847]], "relaxed_in": "r²SCAN", "starting_structure": "a calculated one from the Alexandria database"}, "ground_state": {"method": "r²SCAN", "program": "dft", "energy_above_hull_meV_per_atom": 29, "band_gap_eV": 0.98, "band_gap_with_spin_orbit_eV": 0.97, "magnetic_order": "none"}, "run_times": {"this_property": ["HSE06 single point with band energies (8 atoms, 108 k-points, bands at 2 k-points): 27 s on 16 vCPUs (AMD EPYC).", "HSE06 single point (8 atoms, 45 k-points): 11 s on 16 vCPUs (AMD EPYC).", "HSE06+SOC single point (8 atoms, 45 k-points): 69 s on 16 vCPUs (AMD EPYC).", "Together these used 29 vCPU-minutes."]}}